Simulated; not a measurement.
{"formula": "Dy3Ir3Ga8", "space_group": "Immm", "property": "plasma frequency and Fermi velocity", "method": {"name": "r²SCAN", "program": "Our DFT code and BoltzTraP2 26.3.1", "known_error": "In our tests on 28 metals, its plasma frequencies missed the measured ones by 13% in the median and were mostly too high, most of all in the magnets Fe and FeSn, at 1.7 and 2.6 times the measured."}, "notes": ["BoltzTraP2 interpolated the bands from 1031 irreducible k-points. The sums over the Fermi surface are at 300 K, without spin–orbit coupling. The plasma frequency is Drude's, unscreened. All electrons are taken to have one mean free path λ, which isn't calculated. Correlations that make electrons heavier are left out.", "The remaining notes are on the crystal's structure and ground state.", "Dy is calculated as trivalent, with its 4f electrons held in the core, so their moment and levels are left out. Its PAW file is pslibrary's, regenerated with an added f projector that was set by agreement with VASP.", "The ground state's values with spin–orbit coupling are our DFT code's without it, plus the changes that VASP finds in r²SCAN, since our DFT code can't add it with our PAW files that hold 4f electrons in the core."], "structure": {"cell": {"a": 4.165, "b": 9.759, "c": 12.28}, "sites": [["Dy", "2a", 0, 0, 0], ["Dy", "4i", 0, 0, 0.3307], ["Ir", "2d", 0.5, 0, 0.5], ["Ir", "4h", 0, 0.222, 0.5], ["Ga", "8l", 0, 0.2843, 0.1231], ["Ga", "8l", 0, 0.3704, 0.3299]], "relaxed_in": "r²SCAN", "starting_structure": "a calculated one from the Materials Project"}, "values": {"plasma_frequency_eV": 2.89, "rms_fermi_velocity_1e5_m_per_s": 3.61, "resistivity_times_mean_free_path_1e-16_ohm_m2": 23.4, "lowest_plasma_frequency_eV": 2.16, "highest_plasma_frequency_eV": 3.2, "resistivity_times_mean_free_path_along_best_axis_1e-16_ohm_m2": 19.7, "resistivity_times_mean_free_path_along_worst_axis_1e-16_ohm_m2": 35.3}, "ground_state": {"method": "r²SCAN", "program": "our DFT code", "energy_above_hull_meV_per_atom": 57, "magnetic_order_without_4f_moments": "none"}, "notes_on_the_results": {"notes": ["The plasma frequency is 3.20 eV along b, 3.19 along a and 2.16 along c, with a root mean square of 2.89. On their own k-mesh, these sums have 0.44 states per eV and atom at the Fermi level.", "The resistivity times λ is 19.7 × 10⁻¹⁶ Ω m² along a, 20.3 along b and 35.3 along c, with a harmonic mean of 23.4."]}, "run_times": {"this_property": ["Our DFT code, r²SCAN single point with band energies, 7 runs (14 atoms, 192 k-points): from 20 s (bands at 60 k-points) to 51 s (bands at 1,031 k-points) on 16 vCPUs (AMD EPYC), summing to 3.3 min.", "BoltzTraP2, band interpolation and Boltzmann transport, 4 runs (14 atoms, 7 bands): from 4 s (60 irreducible k-points) to 9 s (1,031 irreducible k-points) on 4 vCPUs (AMD EPYC), summing to 21 s.", "Together these used 54 vCPU-minutes."]}}